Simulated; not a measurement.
{"formula": "AlP3N3HBr4Cl6", "space_group": "P-1", "property": "refractive index and optical absorption", "method": {"name": "r²SCAN+rVV10 by independent particles, moved to HSE06's gap, without excitons, local fields, phonons or spin–orbit coupling", "program": "dft", "known_error": "In our tests on three crystals of molecules or rare-gas atoms the refractive index was 6 to 9% too high, partly because their relaxed cells are denser than the measured ones."}, "notes": ["The onsets rest on HSE06's gap, which is too narrow in such crystals, and leave out excitons, which lower a real edge and so take back much of that error, or reverse it. In our two tests, that gap lay 0.3 and 0.4 eV above the measured edge of absorption.", "Coordinates of k are in the reciprocal axes of the conventional cell.", "The remaining notes are on the crystal's structure and ground state.", "In a crystal of molecules, the gap in r²SCAN+rVV10 was typically 35 to 45% narrower than by G₀W₀ in our tests."], "caution": "Some of these results are doubtful; see the notes after them.", "structure": {"cell": {"a": 7.617, "b": 9.842, "c": 12.335, "alpha": 84.59, "beta": 85.08, "gamma": 73.24}, "sites": [["Al", "2i", 0.1982, 0.2483, 0.1743], ["P", "2i", 0.1395, 0.2451, 0.6849], ["P", "2i", 0.4044, 0.3533, 0.7846], ["P", "2i", 0.4832, 0.2356, 0.582], ["N", "2i", 0.1998, 0.3255, 0.7821], ["N", "2i", 0.3031, 0.1845, 0.6023], ["N", "2i", 0.4804, 0.6753, 0.3259], ["H", "2i", 0.0967, 0.3744, 0.8377], ["Br", "2i", 0.029, 0.2573, 0.3394], ["Br", "2i", 0.0733, 0.1482, 0.05], ["Br", "2i", 0.1875, 0.4795, 0.1039], ["Br", "2i", 0.5013, 0.123, 0.1952], ["Cl", "2i", 0.0346, 0.0965, 0.7564], ["Cl", "2i", 0.07, 0.6148, 0.3844], ["Cl", "2i", 0.3039, 0.9324, 0.44], ["Cl", "2i", 0.3556, 0.5512, 0.8214], ["Cl", "2i", 0.5315, 0.2359, 0.9091], ["Cl", "2i", 0.5227, 0.6495, 0.5603]], "relaxed_in": "r²SCAN+rVV10", "starting_structure": "a calculated one from the Materials Cloud three-dimensional crystals database, as copied in the data set Massive Atomic Diversity"}, "values": {"refractive_index_at_long_wavelengths": 1.74, "electronic_permittivity": 3.04, "refractive_index_at_589_nm": 1.77, "refractive_index_at_589_nm_by_polarisation": {"at 40° from a": 1.74, "at 46° from c": 1.77, "at 39° from b": 1.81}, "birefringence_at_long_wavelengths": 0.068, "birefringence_at_589_nm": 0.076, "abbe_number": 39, "onset_of_direct_absorption_at_1_per_μm_eV": 4.66, "onset_above_band_gap_eV": 0.02, "onset_of_direct_absorption_at_10_per_μm_eV": 6.59, "direct_absorption_at_589_nm_per_μm": 0, "efficiency_of_an_ideal_solar_cell_0.5_μm_thick_by_direct_absorption_percent": 0.0}, "ground_state": {"method": "r²SCAN+rVV10", "program": "dft", "energy_above_hull_meV_per_atom": 13, "magnetic_order": "none"}, "notes_on_the_results": {"notes": ["Every transition is moved up by 0.87 eV, which makes the least direct gap 4.65 eV, as in HSE06. That is also its band gap, to within 0.02 eV.", "The transition across r²SCAN+rVV10's least direct gap, at a point near k = (0.08, 0.24, 0.39), is weak: its Kane energy 2|p|²/m is 0.02 eV, as a mean over polarisations. The first transition at that point whose mean Kane energy is 1 eV or more lies 2.44 eV higher.", "Some polarisation reaches 1 per μm at 4.65 eV, and at 4.80 eV all of them do, a spread of 0.15 eV. The first polarisation lies at 19° from c and the last at 26° from a, 81° apart.", "Up to 12 eV, the mean ε₂, smoothed by 0.1 eV, has 6 peaks, of which the lowest in energy and the most prominent are 0.39 at 4.9 eV, 3.7 at 8.1 eV, 4.4 at 10.0 eV and 5.5 at 11.6 eV.", "Spin–orbit coupling, which is left out, narrows the band gap by 0.06 eV, and may move the onsets by as much.", "The remaining notes are on the crystal's structure and ground state.", "The crystal's relaxation moved far from the starting structure."]}, "run_times": {"this_property": ["HSE06 single point with band energies (36 atoms, 8 k-points, bands at 6 k-points): 45 s on 32 vCPUs (Intel Xeon).", "r²SCAN+rVV10 single point with independent-particle optics (36 atoms, 24 k-points, 12-point k-mesh for the optics, 264 bands, k·p interpolation between the k-points): 92 s on 16 vCPUs (Intel Xeon).", "r²SCAN+rVV10 single point with independent-particle optics (36 atoms, 24 k-points, 1 k-point for the optics, 81 empty bands): 27 s on 16 vCPUs (AMD EPYC).", "Together these used 56 vCPU-minutes."]}}